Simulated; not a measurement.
{"formula": "Mg3PtZn", "space_group": "Pmmn", "property": "electric field gradients and quadrupole couplings", "method": {"name": "r²SCAN", "program": "dft", "known_error": "These runs use's own PAW data, which differ from the ground state's."}, "notes": ["The gradients are for atoms at rest. Vzz is the tensor's principal value of largest size. A coupling is the size of eQVzz/h, for the isotope's tabulated quadrupole moment Q (Stone, IAEA, INDC(NDS)-0833, 2021). A site's number counts its element's sites in the structure's order.", "Spin–orbit coupling is left out, which can move the gradients at and beside Pt. In our tests it moved some heavy elements' by next to nothing, and Bi's in Bi₂Se₃ by over half.", "We haven't compared a gradient at Pt with measurement, so the known error doesn't cover it."], "caution": "Some of these results are doubtful; see the notes after them.", "values": {"sites": {"Mg1": {"Vzz_1e21_V_per_m2": 3.11, "asymmetry": 0.43, "isotope": "25Mg", "quadrupole_coupling_size_MHz": 15.0, "highest_NQR_line_MHz": 4.34}, "Mg2": {"Vzz_1e21_V_per_m2": -1.06, "asymmetry": 0.21, "isotope": "25Mg", "quadrupole_coupling_size_MHz": 5.12, "highest_NQR_line_MHz": 1.52}, "Pt": {"Vzz_1e21_V_per_m2": 12.2, "asymmetry": 0.82, "Vzz_axis": "along b"}, "Zn": {"Vzz_1e21_V_per_m2": -6.84, "asymmetry": 0.6, "isotope": "67Zn", "quadrupole_coupling_size_MHz": 20.2, "highest_NQR_line_MHz": 5.7}}}, "structure": {"origin_choice": 2, "cell": {"a": 4.37, "b": 7.66, "c": 5.5}, "sites": [["Mg", "2a", 0.25, 0.25, 0.242], ["Mg", "4e", 0.25, 0.0564, 0.72], ["Pt", "2b", 0.25, 0.75, 0.4913], ["Zn", "2b", 0.25, 0.75, 0.0361]], "relaxed_in": "r²SCAN", "starting_structure": "a calculated one from the Alexandria database"}, "ground_state": {"method": "r²SCAN", "program": "dft", "energy_above_hull_meV_per_atom": 70, "magnetic_order": "none"}, "notes_on_the_results": {"notes": ["By Löwdin's projections in the DFT code, Pt's d orbitals hold 9.51 electrons, and dxy + dx²−y² − (dxz + dyz)/2 − dz² is −0.05, with z along the axis of Vzz. These counts move charge from anions to cations, so they compare only between sites with like neighbours, and to about 0.03 electron. A positive imbalance makes Vzz more positive, but uneven p orbitals, which aren't counted, often outweigh it.", "The gradient at Pt is what is left of large parts that cancel.", "At Mg1, Mg2 and Zn, a coarser mesh of k-points may change the gradient by up to a quarter, or by 0.04 × 10²¹ V/m² where it is small.", "Where the asymmetry is near 1, Vzz's sign and axis say little."]}, "run_times": {"this_property": ["r²SCAN single point with electric field gradients (10 atoms, 2,112 k-points): 2.8 min on 4 vCPUs (Intel Xeon).", "r²SCAN single point with electric field gradients on a coarser k-mesh as a check (10 atoms, 960 k-points): 80 s on 4 vCPUs (Intel Xeon).", "r²SCAN single point (10 atoms, 490 k-points): 30 s on 4 vCPUs (AMD EPYC).", "Together these used 18 vCPU-minutes."]}}